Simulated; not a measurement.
{"formula": "La2Pd5Si3", "space_group": "Cmc2_1", "property": "Bader charges", "method": {"name": "r²SCAN, with Bader's analysis of the density", "program": "our DFT code", "known_error": "In our tests on over 100 crystals, our DFT code's and VASP's mean charges of an element differed by 0.01 e in the median, and by about 0.3 e at most, in perchlorates, where our DFT code's match a calculation with all the electrons."}, "notes": ["Sites are numbered by element in the order of the structure's list, and are given only where an element's atoms differ by 0.05 e or more.", "A Bader charge is not an oxidation state: in a salt it's usually smaller, and in an alloy it also counts how the atoms share the space.", "Our own script averages the atoms' charges, and gives any maximum of the density on a bond between two like atoms of a non-metal or metalloid to those atoms.", "Electrons between the atoms, as in an electride, count as an atom's unless the density has a maximum there."], "caution": "The crystal's structure or ground state is in some doubt; see the notes after the results.", "structure": {"cell": {"a": 4.286, "b": 25.271, "c": 7.054}, "sites": [["La", "4a", 0, 0.0458, 0], ["La", "4a", 0, 0.3367, 0.1771], ["Pd", "4a", 0, 0.0766, 0.568], ["Pd", "4a", 0, 0.2081, 0.026], ["Pd", "4a", 0, 0.2262, 0.4201], ["Pd", "4a", 0, 0.355, 0.6431], ["Pd", "4a", 0, 0.452, 0.8239], ["Si", "4a", 0, 0.1364, 0.302], ["Si", "4a", 0, 0.2612, 0.7358], ["Si", "4a", 0, 0.4644, 0.1652]], "relaxed_in": "r²SCAN", "starting_structure": "a calculated one from the Alexandria database"}, "values": {"mean_charges_e": {"La": 1.62, "Pd": -0.81, "Si": 0.27}, "charges_of_unlike_sites_e": {"La1": 1.59, "La2": 1.65, "Pd1": -0.98, "Pd2": -0.53, "Pd3": -0.89, "Pd4": -0.88, "Pd5": -0.78, "Si1": 0.39, "Si2": 0.48, "Si3": -0.06}, "mean_basin_volumes_Å3": {"La": 21.8, "Pd": 20.4, "Si": 15.1}}, "ground_state": {"method": "r²SCAN", "program": "our DFT code", "energy_above_hull_meV_per_atom": 90, "magnetic_order": "none"}, "notes_on_the_results": {"notes": ["The remaining notes are on the crystal's structure and ground state.", "Started from a learned potential's guess instead, DFT relaxes the crystal into another form, with space group Cmc2_1 and 19.15 Å³ per atom, which is 3 meV per atom lower."]}, "run_times": {"this_property": ["Our DFT code, r²SCAN single point with Bader charges (20 atoms, 288 k-points): 74 s on 16 vCPUs (Intel Xeon)."]}}